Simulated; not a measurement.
{"formula": "CsIn2CrCl6", "space_group": "Pmn2_1", "property": "orbital make-up of the electronic states", "method": {"name": "r²SCAN+U+rVV10 (U = 1 eV on Cr), with Löwdin's projections of the states", "program": "our DFT code", "known_error": "In our tests on eleven compounds of Cr to Ni, VASP's U, which acts on other orbitals than our DFT code's, gave the d states 1 to 9 points more of the valence edge, in one made the lowest empty state another band's, and moved the d states' centre up by up to 0.4 eV and the anion's p down by up to 0.6 in the five where those were compared, while another choice of orbitals often changes a share by 10 to 60% of itself."}, "notes": ["Our DFT code projects the states on free atoms' orbitals, made orthogonal by Löwdin's method, and our own script averages over energy, so counts and shares are approximate.", "A shell's centre is the mean energy of the middle 80% of its filled states, over all its element's atoms, and its marks are the means around their 10% and 90% points. Its count includes its share of the bonds, so a formally empty shell has one too.", "Energies are from the valence-band top, and states are counted down to −17 eV. A shell may have gaps between its marks, so its centre is a mean and needn't be a level. Weight in a distant band can pull a mark far out, and the centre too.", "The U lowers the filled states of the shell that it acts on and raises the empty ones, so these figures depend on its size.", "The shares of the highest filled and the lowest empty state are means over any states that are degenerate with them. Those within 0.3 eV can differ, since a flatter band nearby can outweigh that state.", "The rest of the states lies in shells that aren't named, such as most elements' outer s, or in no orbital, as between the atoms. Most metals' empty p shells aren't projected on, so their neighbours' counts and shares take in part of that weight.", "The empty d shell of Cs isn't projected on, so the other atoms' shares take in part of that weight.", "These states are calculated without spin–orbit coupling, which would split Cs 5p and In 5p.", "The remaining notes are on the crystal's structure and ground state.", "In our tests on five chlorides and bromides, the gap in r²SCAN with a U was up to 1.5 eV too narrow.", "r²SCAN+U+rVV10 can choose the wrong magnetic order, or give one to a crystal that really has none."], "values": {"filled_shells": {"Cs 5p": {"electrons_per_atom": 6.0, "centre_eV": -8.1, "lower_mark_eV": -8.2, "upper_mark_eV": -7.8}, "In 5s": {"electrons_per_atom": 1.9, "centre_eV": -2.52, "lower_mark_eV": -5.5, "upper_mark_eV": -0.5}, "In 5p": {"electrons_per_atom": 0.9, "centre_eV": null, "lower_mark_eV": null, "upper_mark_eV": -1.1}, "Cr 3d": {"electrons_per_atom": 4.5, "centre_eV": -3.47, "lower_mark_eV": -6.1, "upper_mark_eV": -1.9}, "Cl 3p": {"electrons_per_atom": 5.5, "centre_eV": -3.36, "lower_mark_eV": -5.0, "upper_mark_eV": -2.0}}, "shares_within_0.3_eV_of_the_valence_band_top_percent": {"In 5s": 50, "Cl 3p": 40, "In 5p": 5, "Cr 3d": 2, "the rest": 1}, "shares_within_0.3_eV_of_the_conduction_band_bottom_percent": {"Cr 3d": 60, "Cl 3p": 31, "In 5p": 2, "In 5s": 1, "the rest": 6}, "shares_of_the_highest_filled_state_percent": {"In 5s": 53, "Cl 3p": 42, "In 5p": 4, "the rest": 1}, "shares_of_the_lowest_empty_state_percent": {"Cr 3d": 62, "Cl 3p": 27, "In 5p": 4, "the rest": 7}}, "structure": {"cell": {"a": 9.502, "b": 6.722, "c": 8.924}, "sites": [["Cs", "2a", 0, 0.2011, 0], ["In", "4b", 0.2476, 0.7242, 0.0181], ["Cr", "2a", 0, 0.7721, 0.5262], ["Cl", "2a", 0, 0.0778, 0.3903], ["Cl", "2a", 0, 0.4662, 0.6615], ["Cl", "4b", 0.1726, 0.6437, 0.3633], ["Cl", "4b", 0.1743, 0.8986, 0.687]], "relaxed_in": "r²SCAN+U+rVV10 (U = 1 eV on Cr)", "starting_structure": "a calculated one from the Alexandria database"}, "ground_state": {"method": "r²SCAN+U+rVV10", "program": "our DFT code", "energy_above_hull_meV_per_atom": 54, "magnetic_order": "antiferromagnetic"}, "notes_on_the_results": {"notes": ["Part of In 5p lies far down, among the s bands, which pull its lower mark down to −15.7 eV, and can pull its centre too, which comes out at −5.51 eV, so neither is given as a value.", "The highest energy at which Cs 5p holds most of the states is −7.99 eV, and the next band begins 2.25 eV above that.", "The remaining notes are on the crystal's structure and ground state.", "The crystal's relaxation began in space group P2_1/c with 20 atoms in the primitive cell, and didn't keep that symmetry."]}, "run_times": {"this_property": ["Our DFT code, r²SCAN+U+rVV10 single point with density of states (40 atoms, 3×3×3 k-mesh, 210-point k-mesh for the density of states, spin-polarised): 7.5 min on 16 vCPUs (Intel Xeon)."]}}